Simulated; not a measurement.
{"formula": "RuAl3", "space_group": "Cmcm", "property": "plasma frequency and Fermi velocity", "method": {"name": "r²SCAN", "program": "The DFT code and BoltzTraP2 26.3.1", "known_error": "In our tests on 28 metals, its plasma frequencies missed the measured ones by 13% in the median and were mostly too high, most of all in the magnets Fe and FeSn, at 1.7 and 2.6 times the measured."}, "notes": ["BoltzTraP2 interpolated the bands from 306 irreducible k-points. The sums over the Fermi surface are at 300 K, without spin–orbit coupling. The plasma frequency is Drude's, unscreened. All electrons are taken to have one mean free path λ, which isn't calculated. Correlations that make electrons heavier are left out."], "caution": "The crystal's structure or ground state is in some doubt; see the notes after the results.", "values": {"plasma_frequency_eV": 4.21, "rms_fermi_velocity_1e5_m_per_s": 5.24, "resistivity_times_mean_free_path_1e-16_ohm_m2": 16.8, "lowest_plasma_frequency_eV": 2.73, "highest_plasma_frequency_eV": 5.5, "resistivity_times_mean_free_path_along_best_axis_1e-16_ohm_m2": 10.0, "resistivity_times_mean_free_path_along_worst_axis_1e-16_ohm_m2": 33.1}, "structure": {"cell": {"a": 3.06, "b": 9.415, "c": 8.31}, "sites": [["Ru", "4c", 0, 0.2421, 0.25], ["Al", "4c", 0, 0.9616, 0.25], ["Al", "8f", 0, 0.361, 0.5375]], "relaxed_in": "r²SCAN", "starting_structure": "a calculated one from the Alexandria database"}, "ground_state": {"method": "r²SCAN", "program": "dft", "energy_above_hull_meV_per_atom": 80, "magnetic_order": "none"}, "notes_on_the_results": {"notes": ["The plasma frequency is 5.50 eV along c, 3.92 along b and 2.73 along a, with a root mean square of 4.21. On their own k-mesh, these sums have 0.37 states per eV and atom at the Fermi level.", "The resistivity times λ is 10.0 × 10⁻¹⁶ Ω m² along c, 20.5 along b and 33.1 along a, with a harmonic mean of 16.8.", "The remaining notes are on the crystal's structure and ground state.", "Learned potentials relaxed some other structures of this formula and put them higher, and DFT didn't calculate them, so one may still be lower."]}, "run_times": {"this_property": ["r²SCAN single point with band energies (8 atoms, 432 k-points, bands at 120 k-points): 17 s on 4 vCPUs (AMD EPYC).", "r²SCAN single point with band energies, 2 runs (8 atoms, 432 k-points): 6 s (bands at 306 k-points) and 7 s (bands at 320 k-points) on 16 vCPUs (AMD EPYC).", "BoltzTraP2, band interpolation and Boltzmann transport, 2 runs (8 atoms, 2 bands): 4 s (120 irreducible k-points) and 4 s (306 irreducible k-points) on 4 vCPUs (AMD EPYC).", "Together these used 5.1 vCPU-minutes."]}}